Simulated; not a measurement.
{"formula": "MnPt12Zn3", "space_group": "P4/mmm", "property": "Bader charges", "method": {"name": "r²SCAN, with Bader's analysis of the density", "program": "our DFT code", "known_error": "In our tests on over 100 crystals, our DFT code's and VASP's mean charges of an element differed by 0.01 e in the median, and by about 0.3 e at most, in perchlorates, where our DFT code's match a calculation with all the electrons."}, "notes": ["Sites are numbered by element in the order of the structure's list, and are given only where an element's atoms differ by 0.05 e or more.", "A Bader charge is not an oxidation state: in a salt it's usually smaller, and in an alloy it also counts how the atoms share the space.", "Our own script averages the atoms' charges, and gives any maximum of the density on a bond between two like atoms of a non-metal or metalloid to those atoms.", "Electrons between the atoms, as in an electride, count as an atom's unless the density has a maximum there.", "The values leave out spin–orbit coupling.", "The remaining notes are on the crystal's structure and ground state.", "r²SCAN can give a metal moments that are too large, or that the real one lacks, and can choose the wrong order."], "caution": "The crystal's structure or ground state is in some doubt; see the notes after the results.", "structure": {"cell": {"a": 3.9, "c": 15.574}, "sites": [["Mn", "1a", 0, 0, 0], ["Pt", "1c", 0.5, 0.5, 0], ["Pt", "1d", 0.5, 0.5, 0.5], ["Pt", "2h", 0.5, 0.5, 0.25], ["Pt", "4i", 0, 0.5, 0.1253], ["Pt", "4i", 0, 0.5, 0.3751], ["Zn", "1b", 0, 0, 0.5], ["Zn", "2g", 0, 0, 0.2513]], "relaxed_in": "r²SCAN", "starting_structure": "a calculated one from the Alexandria database"}, "values": {"mean_charges_e": {"Mn": 1.13, "Pt": -0.3, "Zn": 0.81}, "charges_of_unlike_sites_e": {"Pt1": -0.36, "Pt2": -0.27, "Pt3": -0.27, "Pt4": -0.32, "Pt5": -0.27}, "mean_basin_volumes_Å3": {"Mn": 9.5, "Pt": 16.5, "Zn": 9.7}}, "ground_state": {"method": "r²SCAN", "program": "our DFT code", "energy_above_hull_meV_per_atom": 0, "magnetic_order": "ferromagnetic", "kind_of_order_is_decided_in_this_method": false}, "notes_on_the_results": {"notes": ["The remaining notes are on the crystal's structure and ground state.", "The magnetic order is undecided, since the lowest states are too close to rank with confidence."]}, "run_times": {"this_property": ["Our DFT code, r²SCAN single point with Bader charges (16 atoms, 1,152 k-points, spin-polarised): 2.0 min on 16 vCPUs (AMD EPYC)."]}}